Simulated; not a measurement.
{"material": "amorphous SiO₂/largely crystalline HfO₂ with an oxide layer of 50% Ga and 50% Y", "family": "dipole layers between amorphous silica and largely crystalline hafnia", "design": {"dopant": "Ga", "codopant": "Y", "share": 50}, "added_cations_1e14_per_cm2": {"Ga": 3.63, "Y": 3.63}, "method": "Learned potentials made this structure. NEP89 quenched the two films, and PET-MAD relaxed them, and then, with every mass set to 25 u, melted the middle of the stack at 5000 K, held it at 3200 K for 4.5 ps, cooled it to 1400 K in 9 ps and then to 100 K, and relaxed it. r²SCAN at 500 eV (PAW, Γ point, dipole correction) then relaxed it for up to 12 steps, towards 0.12 eV/Å. Atoms tagged 0 stayed where the potentials put them, and those tagged 2 moved as one body. The undoped stacks' and crystalline oxides' values were calculated beforehand in the DFT code, with the same PAW files. A threshold shift is the vacuum step of a blank, which is the same stack with a layer of HfO₂, less this stack's.", "check_against_measurements": "This method missed its check: for six elements, differences between mean shifts were 0.32 V off, where 0.25 was allowed and predicting no change gives 0.44. That supports a large change's direction, and not its size. The other quantities are unchecked. No measured shift was compared for Ga. Measured with Y alone, in other stacks: −0.14 V for 0.1 nm of its oxide, and −0.22 V for 0.7 nm (Zheng et al., IEEE Transactions on Electron Devices, 2022).", "limits": "There is no silicon channel, gate metal or fixed charge, and the layer was put at the interface by hand. The potentials have no explicit long-range electrostatics. PET-MAD's energies favour large dipoles more than r²SCAN's do, so it probably exaggerates differences between layers. The slab's free faces can set its gap. The melt's height is fixed by an assumed volume for each oxide, which the added thickness mostly repeats.", "note": "This is one small glass. Its step scatters from glass to glass by 0.6 to 1.2 V, depending on the layer, so only the mean of many is a prediction. A state's shares are as the DFT code divides it among the atoms, and another division would give other shares.", "zero_of_the_shifts": "The blank only adds HfO₂ to HfO₂, which should shift nothing, yet its vacuum step lies 0.26 ± 0.05 V from that of the stack with no layer, for an unknown cause. So the zero of these shifts is unsure by about that much, and those from the blank were mostly more negative than the measured ones. This layer's mean shift is negative from the blank and positive from the stack with no layer, so the calculation doesn't show which way it moves a threshold.", "threshold_shift_of_all_cells_V": {"mean": -0.249, "standard_error": 0.071, "cells": 126, "mean_from_the_stack_with_no_layer": 0.009}, "r2SCAN": {"vacuum_step_hafnia_less_silica_eV": -2.138, "slab_gap_eV": 3.509, "highest_filled_state_shares": {"Si": 0.03, "O": 0.94, "Hf": 0.0, "Y": 0.02, "Ga": 0.0}, "lowest_empty_state_shares": {"Si": 0.0, "O": 0.4, "Hf": 0.6, "Y": 0.0, "Ga": 0.0}, "threshold_shift_V": 0.297, "largest_force_left_eV_per_angstrom": 0.075, "dopants": {"Ga": {"effective_coordination_number": 4.25, "oxygen_bond_angstrom": 1.872, "share_of_its_oxygens_on_Si": 0.2, "share_of_its_oxygens_on_Hf": 0.8}, "Y": {"effective_coordination_number": 5.31, "oxygen_bond_angstrom": 2.257, "share_of_its_oxygens_on_Si": 0.63, "share_of_its_oxygens_on_Hf": 0.37}}, "Si_O_Si_bridges": 41, "oxygens_on_one_Si": 14, "O_O_bonds": 0}, "structure_from_the_learned_potentials": {"cell_angstrom": [10.5, 10.5, 29.0], "elements": "Si O O O O Si Si O O O Si O Si O O Si Si O Si Si O O O O O O O Si O O Si O O O O O O O Si O Si Si O O Si O Si O O O O Si O O O O Si O O O Si O O Si O O Si O O Si Si Si O O O O Hf O O Hf Hf O O O O O Hf O O O O O Hf O O O Hf O O O O O O Hf O O Hf Hf Hf O O O O O Hf O O Hf Hf Hf O O Hf O O Hf O O O O Hf Hf O O Hf O Hf O Hf Hf O Hf Hf O O O Y O Ga O O O Ga Ga O O O O O O Y Y Ga Y", "tags": "11111010010010001101010101001101001111001001101010010010000111100101101111211121121112111212112221221111212212122111111222222121212211222212222211111111111111111111", "positions_angstrom": [[7.357, 3.214, 14.849], [8.261, 9.295, 12.836], [2.921, 8.89, 11.315], [8.577, 0.175, 10.448], [0.168, 9.388, 11.756], [1.683, 9.349, 6.046], [9.194, 6.795, 9.753], [3.358, 4.165, 8.642], [4.925, 0.256, 5.804], [8.614, 8.052, 10.616], [9.61, 0.079, 6.231], [5.833, 0.377, 8.271], [4.939, 5.485, 11.098], [0.012, 7.313, 8.923], [5.95, 8.423, 5.475], [5.747, 9.278, 8.541], [7.931, 1.652, 10.1], [4.099, 5.254, 12.452], [7.364, 8.308, 6.319], [5.005, 2.514, 10.708], [2.105, 6.207, 7.89], [0.986, 6.061, 12.626], [8.967, 1.576, 6.053], [8.54, 3.637, 13.765], [4.511, 8.769, 7.595], [5.378, 9.035, 10.104], [7.072, 8.589, 7.902], [4.584, 9.181, 6.001], [8.563, 2.63, 11.222], [2.113, 0.642, 12.35], [1.116, 0.447, 8.352], [6.399, 6.12, 11.298], [8.209, 4.13, 6.743], [3.106, 8.949, 5.323], [9.857, 1.429, 13.338], [4.68, 10.496, 12.277], [6.344, 1.651, 10.472], [4.348, 2.454, 12.227], [8.014, 2.541, 6.975], [8.266, 6.064, 8.643], [9.048, 9.433, 11.418], [0.682, 6.831, 7.518], [0.907, 7.991, 6.44], [0.175, 3.665, 12.137], [3.656, 1.08, 12.818], [1.533, 2.036, 8.336], [9.371, 2.8, 12.61], [8.243, 2.182, 8.547], [1.485, 5.03, 10.208], [2.145, 10.183, 7.358], [6.48, 2.259, 6.567], [1.649, 9.907, 11.318], [10.131, 0.107, 7.788], [10.202, 5.732, 6.862], [5.314, 4.033, 10.402], [7.892, 6.78, 6.15], [8.597, 5.654, 7.093], [3.987, 2.076, 7.377], [8.492, 9.428, 5.911], [9.556, 5.686, 10.87], [0.465, 5.122, 11.452], [3.898, 6.231, 10.006], [7.327, 1.645, 15.022], [5.31, 1.259, 7.008], [0.48, 10.253, 5.352], [3.728, 1.899, 9.896], [3.064, 2.584, 8.575], [1.362, 10.458, 9.842], [2.032, 7.101, 15.073], [2.675, 5.5, 9.21], [4.575, 9.022, 11.557], [2.365, 8.478, 15.802], [2.0, 8.396, 17.466], [5.688, 5.231, 17.991], [1.974, 9.374, 21.863], [1.964, 3.2, 17.987], [7.186, 9.289, 18.203], [7.232, 2.561, 19.056], [8.973, 9.374, 21.861], [3.717, 9.503, 18.278], [1.761, 7.108, 19.547], [3.725, 9.047, 23.676], [3.573, 8.08, 19.672], [3.88, 5.467, 19.97], [0.311, 0.356, 20.011], [1.97, 1.401, 21.661], [0.371, 4.525, 18.175], [0.326, 5.539, 20.004], [10.417, 5.643, 16.526], [5.474, 4.122, 21.861], [8.926, 4.989, 18.484], [8.974, 4.125, 21.865], [5.5, 6.747, 19.558], [7.1, 5.463, 20.06], [3.723, 1.354, 23.616], [0.222, 6.607, 23.626], [3.725, 10.486, 22.145], [2.125, 0.383, 17.961], [7.224, 6.605, 23.621], [1.975, 4.125, 21.86], [8.925, 10.366, 18.15], [7.218, 0.202, 20.042], [3.692, 0.285, 19.995], [5.529, 1.447, 19.585], [0.226, 3.796, 23.675], [5.379, 8.028, 17.887], [5.473, 7.901, 23.251], [0.223, 10.488, 22.146], [0.674, 5.717, 14.551], [7.222, 3.796, 23.677], [4.06, 4.543, 16.181], [0.223, 9.049, 23.674], [8.971, 1.402, 21.665], [2.07, 5.75, 18.123], [3.618, 4.414, 18.152], [5.475, 0.097, 18.098], [9.76, 8.743, 16.021], [9.016, 1.316, 19.568], [8.863, 6.767, 19.525], [8.973, 7.902, 23.252], [8.975, 6.653, 21.667], [3.725, 6.605, 23.623], [5.473, 2.65, 23.251], [5.471, 1.4, 21.665], [0.223, 1.355, 23.618], [1.908, 1.667, 19.436], [7.222, 9.047, 23.676], [0.011, 7.998, 19.225], [5.471, 6.648, 21.668], [7.184, 8.024, 19.834], [8.974, 2.65, 23.251], [1.973, 7.902, 23.255], [10.394, 2.709, 19.16], [4.065, 2.745, 19.233], [0.224, 5.24, 22.152], [5.475, 9.372, 21.859], [3.724, 5.239, 22.15], [7.224, 1.354, 23.622], [0.292, 9.894, 17.228], [7.224, 5.237, 22.15], [1.972, 6.653, 21.67], [1.974, 2.65, 23.247], [7.225, 10.488, 22.148], [3.723, 3.796, 23.675], [5.274, 8.109, 12.646], [1.499, 3.875, 14.656], [3.748, 3.912, 14.005], [5.979, 3.954, 14.365], [7.286, 4.249, 18.348], [10.24, 0.958, 16.146], [7.41, 4.048, 16.344], [1.572, 9.82, 15.383], [9.103, 7.012, 16.14], [5.822, 5.099, 15.947], [8.142, 7.393, 17.669], [7.004, 9.363, 16.097], [3.93, 8.953, 15.965], [9.171, 6.485, 14.384], [6.173, 6.712, 15.135], [3.385, 1.611, 14.312], [7.162, 7.134, 12.935], [8.569, 10.443, 14.812], [5.599, 8.219, 15.938], [1.17, 1.544, 14.639]]}, "structure_after_r2SCAN": {"cell_angstrom": [10.5, 10.5, 29.0], "elements": "Si O O O O Si Si O O O Si O Si O O Si Si O Si Si O O O O O O O Si O O Si O O O O O O O Si O Si Si O O Si O Si O O O O Si O O O O Si O O O Si O O Si O O Si O O Si Si Si O O O O Hf O O Hf Hf O O O O O Hf O O O O O Hf O O O Hf O O O O O O Hf O O Hf Hf Hf O O O O O Hf O O Hf Hf Hf O O Hf O O Hf O O O O Hf Hf O O Hf O Hf O Hf Hf O Hf Hf O O O Y O Ga O O O Ga Ga O O O O O O Y Y Ga Y", "tags": "11111010010010001101010101001101001111001001101010010010000111100101101111211121121112111212112221221111212212122111111222222121212211222212222211111111111111111111", "positions_angstrom": [[7.394, 3.456, 14.704], [8.265, 9.426, 12.756], [2.96, 8.957, 11.37], [8.658, 0.257, 10.416], [0.208, 9.458, 11.774], [1.683, 9.349, 6.046], [9.179, 6.832, 9.731], [3.358, 4.165, 8.642], [4.925, 0.256, 5.804], [8.65, 8.119, 10.598], [9.61, 0.079, 6.231], [5.833, 0.377, 8.271], [4.993, 5.564, 10.969], [0.012, 7.313, 8.923], [5.95, 8.423, 5.475], [5.747, 9.278, 8.541], [7.952, 1.701, 10.084], [4.148, 5.376, 12.321], [7.364, 8.308, 6.319], [5.05, 2.571, 10.665], [2.105, 6.207, 7.89], [1.054, 6.228, 12.431], [8.967, 1.576, 6.053], [8.584, 3.84, 13.624], [4.511, 8.769, 7.595], [5.393, 9.075, 10.122], [7.072, 8.589, 7.902], [4.584, 9.181, 6.001], [8.58, 2.754, 11.137], [2.154, 0.758, 12.292], [1.116, 0.447, 8.352], [6.416, 6.273, 11.115], [8.209, 4.13, 6.743], [3.106, 8.949, 5.323], [9.856, 1.575, 13.227], [4.713, 10.582, 12.303], [6.376, 1.675, 10.481], [4.398, 2.543, 12.182], [8.014, 2.541, 6.975], [8.266, 6.064, 8.643], [9.106, 9.517, 11.378], [0.682, 6.831, 7.518], [0.907, 7.991, 6.44], [0.232, 3.762, 12.09], [3.687, 1.188, 12.794], [1.533, 2.036, 8.336], [9.39, 2.947, 12.509], [8.243, 2.182, 8.547], [1.46, 5.008, 10.137], [2.145, 10.183, 7.358], [6.48, 2.259, 6.567], [1.69, 9.972, 11.326], [10.131, 0.107, 7.788], [10.202, 5.732, 6.862], [5.382, 4.083, 10.335], [7.892, 6.78, 6.15], [8.597, 5.654, 7.093], [3.987, 2.076, 7.377], [8.492, 9.428, 5.911], [9.522, 5.732, 10.864], [0.468, 5.204, 11.372], [3.905, 6.276, 9.922], [7.362, 1.901, 14.942], [5.31, 1.259, 7.008], [0.48, 10.253, 5.352], [3.763, 1.927, 9.892], [3.064, 2.584, 8.575], [1.393, 10.449, 9.831], [2.069, 7.361, 14.818], [2.675, 5.5, 9.21], [4.612, 9.1, 11.587], [2.389, 8.758, 15.5], [2.088, 8.674, 17.178], [5.698, 5.578, 17.702], [1.991, 9.78, 21.504], [1.992, 3.527, 17.694], [7.161, 9.617, 17.836], [7.264, 2.916, 18.742], [8.989, 9.78, 21.502], [3.763, 9.859, 17.93], [1.829, 7.46, 19.159], [3.741, 9.454, 23.316], [3.624, 8.464, 19.356], [3.85, 5.874, 19.625], [0.322, 0.691, 19.641], [1.987, 1.808, 21.302], [0.387, 4.851, 17.883], [0.37, 5.949, 19.663], [10.381, 5.944, 16.263], [5.49, 4.529, 21.502], [8.963, 5.322, 18.261], [8.991, 4.532, 21.506], [5.507, 7.136, 19.201], [7.111, 5.843, 19.726], [3.74, 1.761, 23.256], [0.239, 7.014, 23.267], [3.742, 10.893, 21.786], [2.152, 0.685, 17.624], [7.24, 7.012, 23.262], [1.991, 4.532, 21.501], [8.902, 10.636, 17.854], [7.22, 0.569, 19.702], [3.716, 0.66, 19.64], [5.56, 1.806, 19.227], [0.243, 4.202, 23.315], [5.363, 8.361, 17.514], [5.49, 8.308, 22.892], [0.239, 10.895, 21.787], [0.726, 5.959, 14.35], [7.239, 4.202, 23.317], [4.099, 4.877, 15.902], [0.239, 9.456, 23.315], [8.988, 1.808, 21.305], [2.078, 6.075, 17.762], [3.631, 4.76, 17.846], [5.496, 0.455, 17.741], [9.772, 8.997, 15.779], [9.012, 1.658, 19.197], [8.891, 7.149, 19.17], [8.989, 8.308, 22.893], [8.991, 7.06, 21.308], [3.742, 7.012, 23.264], [5.49, 3.057, 22.892], [5.488, 1.807, 21.306], [0.24, 1.762, 23.258], [1.92, 1.984, 19.082], [7.238, 9.454, 23.316], [0.055, 8.382, 18.793], [5.488, 7.055, 21.308], [7.183, 8.393, 19.492], [8.99, 3.057, 22.891], [1.989, 8.309, 22.896], [10.408, 3.045, 18.844], [4.126, 3.121, 18.904], [0.24, 5.647, 21.793], [5.491, 9.779, 21.5], [3.741, 5.646, 21.791], [7.241, 1.761, 23.263], [0.304, 10.094, 17.042], [7.241, 5.644, 21.79], [1.989, 7.06, 21.311], [1.99, 3.057, 22.888], [7.241, 10.895, 21.789], [3.74, 4.203, 23.316], [5.324, 8.21, 12.698], [1.533, 4.126, 14.535], [3.769, 4.062, 13.854], [6.025, 4.171, 14.172], [7.307, 4.628, 18.096], [10.273, 1.227, 16.026], [7.471, 4.364, 16.134], [1.538, 10.065, 15.129], [9.06, 7.285, 15.82], [5.876, 5.391, 15.686], [8.105, 7.675, 17.349], [6.991, 9.64, 15.766], [3.946, 9.261, 15.576], [9.216, 6.709, 14.09], [6.358, 6.973, 14.934], [3.397, 1.773, 14.263], [7.288, 7.259, 12.737], [8.607, 10.693, 14.633], [5.598, 8.511, 15.501], [1.178, 1.792, 14.522]]}, "run_times": ["melt and quench of 2 cells with the learned potential PET-MAD, 64 runs (164 atoms): 1,965 to 5,488 s each on 4 vCPUs (AMD EPYC, Intel Xeon).", "r²SCAN relaxation, 127 runs (164 atoms): 103 to 983 s each on 16 vCPUs (AMD EPYC, Intel Xeon).", "HSE06 single point, 4 runs (164 atoms): 441 to 606 s each on 16 vCPUs (AMD EPYC)."]}